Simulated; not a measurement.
{"formula": "Ca2Au3", "space_group": "P4/mbm", "property": "Mössbauer parameters", "of": {"nucleus": "197Au"}, "method": {"name": "r²SCAN", "program": "dft", "known_error": "Those of linear gold(I) were 11 to 38% too small, and those of square-planar gold(III) up to 1.9 mm/s off, most of all where the measured one is near zero."}, "notes": ["Spin–orbit coupling is left out, which can move the gradients at and beside Au. In our tests it moved some heavy elements' by next to nothing, and Bi's in Bi₂Se₃ by over half.", "The line was fitted to shifts from −1.47 to +2.45 mm/s, so one outside that range may be further off."], "structure": {"cell": {"a": 7.676, "c": 3.938}, "sites": [["Ca", "4g", 0.1743, 0.6743, 0], ["Au", "2b", 0, 0, 0.5], ["Au", "4h", 0.3715, 0.8715, 0.5]], "relaxed_in": "r²SCAN", "starting_structure": "a calculated one from the Open Quantum Materials Database"}, "values": {"sites": {"Au1": {"isomer_shift_mm_per_s": null, "quadrupole_splitting_mm_per_s": 2.11, "Vzz_1e21_V_per_m2": 19.9, "asymmetry": 0, "Vzz_axis": "along c"}, "Au2": {"isomer_shift_mm_per_s": null, "quadrupole_splitting_mm_per_s": 2.22, "Vzz_1e21_V_per_m2": 20.8, "asymmetry": 0.2, "Vzz_axis": "along c"}}}, "ground_state": {"method": "r²SCAN", "program": "dft", "energy_above_hull_meV_per_atom": 30, "magnetic_order": "none"}, "notes_on_the_results": {"notes": ["The parameters are for atoms at rest. Velocities are for the γ ray of 77.3 keV. The splitting has the sign of eQVzz, for the ground level's tabulated quadrupole moment Q of +547 mb (Stone, IAEA, INDC(NDS)-0833, 2021). A site's number counts its element's sites in the structure's order.", "At Au1 the isomer shift comes out as +3.58 mm/s.", "At Au2 the isomer shift comes out as +6.69 mm/s.", "By Löwdin's projections in the DFT code, Au1's d orbitals hold 9.78 electrons, and dxy + dx²−y² − (dxz + dyz)/2 − dz² is −0.02, with z along the axis of Vzz; Au2's d orbitals hold 9.71 electrons, and dxy + dx²−y² − (dxz + dyz)/2 − dz² is +0.01, with z along the axis of Vzz. These counts move charge from anions to cations, so they compare only between sites with like neighbours, and to about 0.03 electron. A positive imbalance makes Vzz more positive, but uneven p orbitals, which aren't counted, often outweigh it.", "The isomer shift is against a source in Pt, from the density at the nucleus by a straight line that is fitted to the measured shifts of 12 sites. It misses those by nearly a fifth of their range, so the shift isn't given as a value.", "The remaining notes are on the crystal's structure and ground state.", "Another structure of this formula, one from Alexandria in space group Immm, lies 18 meV per atom below the crystal."]}, "run_times": {"this_property": ["r²SCAN single point with electric field gradients (10 atoms, 1,782 k-points): 80 s on 4 vCPUs (Intel Xeon).", "r²SCAN single point with electric field gradients on a coarser k-mesh as a check (10 atoms, 784 k-points): 44 s on 4 vCPUs (Intel Xeon).", "r²SCAN single point (10 atoms, 400 k-points): 32 s on 4 vCPUs (Intel Xeon).", "Together these used 10 vCPU-minutes."]}}